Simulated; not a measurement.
{"material": "amorphous SiO₂/largely crystalline HfO₂ with an oxide layer of 75% B and 25% Lu", "family": "dipole layers between amorphous silica and largely crystalline hafnia", "design": {"dopant": "Lu", "codopant": "B", "share": 75}, "added_cations_1e14_per_cm2": {"B": 5.44, "Lu": 1.81}, "method": "Learned potentials made this structure. NEP89 quenched the two films, and PET-MAD relaxed them, and then, with every mass set to 25 u, melted the middle of the stack at 5000 K, held it at 3200 K for 4.5 ps, cooled it to 1400 K in 9 ps and then to 100 K, and relaxed it. r²SCAN in our DFT code at 500 eV (PAW, Γ point, dipole correction) then relaxed it for up to 12 steps, towards 0.12 eV/Å. Atoms tagged 0 stayed where the potentials put them, and those tagged 2 moved as one body. The undoped stacks' and crystalline oxides' values were calculated beforehand in our DFT code, with the same PAW files. A threshold shift is the vacuum step of a blank, which is the same stack with a layer of HfO₂, less this stack's.", "check_against_measurements": {"summary": "This method missed its check against measured shifts twice. At first, against the stack with no layer, only three of La, Al, Y, Mg and Sc had the right sign, where four were asked. The blank was brought in after that, and Ti, Ta, Sr and three lanthanides were tried, the last with Y standing in for them in the melt. Differences between layers were then 0.32 V off (root mean square), where 0.25 was allowed and predicting no change gives 0.44. Against the blank, ten of the 11 shifts were too negative, and two of the three measured as positive weren't reproduced. The most negative shift was about twice the largest reported for it, and for the four new elements with negative measured shifts, differences were no better than predicting none. So the check supports a large change's direction, and not its size. Most measured doses are unknown, and two values are inferred from abstracts. The other elements, and the gap, thickness and energy, are unchecked.", "properties": {"threshold shift": {"bar": "missed, with differences between layers 0.32 V off, where 0.25 was allowed and predicting no change gives 0.44, and two of three measured positive shifts not reproduced", "least_change_taken_as_resolved": "0.75 V"}}}, "limits": "There is no silicon channel, gate metal or fixed charge, and the layer was put at the interface by hand. The potentials have no explicit long-range electrostatics. PET-MAD's energies favour large dipoles more than r²SCAN's do, so it probably exaggerates differences between layers. The slab's free faces can set its gap. The melt's height is fixed by an assumed volume for each oxide, which the added thickness mostly repeats.", "zero_of_the_shifts": "The blank only adds HfO₂ to HfO₂, which should shift nothing, yet its vacuum step lies 0.26 ± 0.05 V from that of the stack with no layer, for an unknown cause. So the zero of these shifts is unsure by about that much, and those from the blank were mostly more negative than the measured ones. This layer's mean shift is negative from the blank and positive from the stack with no layer, so the calculation doesn't show which way it moves a threshold.", "cells": 128, "threshold_shift_V": {"mean": -0.133, "standard_error": 0.079}, "added_thickness_angstrom": {"mean": 2.232, "standard_error": 0.022}, "slab_gap_r2SCAN_plus_HSE06_opening_eV": {"mean": 4.884, "standard_error": 0.052}, "energy_per_cation_from_crystalline_oxide_eV": {"mean": 0.107, "standard_error": 0.034}, "single_cells_shifts_V": [-0.67, 0.37, -1.61, 0.91, 0.06, -0.78, -0.07, -0.24, -0.15, -2.39, 0.29, 0.49, -3.62, -0.19, -0.59, 0.06, -0.16, 0.0, 0.33, 1.18, -0.27, -1.05, 0.01, -0.83, -0.17, -1.27, -0.1, 0.74, -0.41, 1.03, -1.18, 0.6, -1.58, 0.86, -0.07, -0.69, -0.34, -1.1, -0.98, 0.34, -0.93, -0.27, -0.96, -2.11, -2.66, 0.68, 1.69, -0.37, 0.13, -0.66, -0.12, 1.74, 0.31, 0.21, 1.44, 1.23, 0.3, 0.08, -0.96, 0.85, -0.01, -0.71, -0.25, -0.62, -0.19, 0.45, 0.22, 0.47, -0.34, -1.03, -0.33, -0.39, -0.71, 1.07, 1.12, -1.69, 0.51, -1.12, -0.31, -0.09, -0.3, 1.6, -0.78, -0.39, 0.9, -1.61, 1.24, 0.48, -0.01, -0.15, 1.49, -0.82, 0.56, -2.08, -0.64, 0.54, -0.85, 0.25, 1.49, -0.82, 0.07, 0.19, 0.09, 0.13, 0.45, -0.53, 0.2, -0.05, -0.53, -0.3, 0.75, 0.01, -0.2, 0.83, 0.47, -0.32, -0.41, 0.2, 0.44, 0.43, 0.49, 0.3, -1.04, -0.97, -0.46, -0.82, 0.62, 0.44], "report": "Means over 128 cells, each ± its standard error. Learned potentials melted, quenched and relaxed them, and r²SCAN relaxed their middles further.\nThreshold shift from the blank: −0.13 ± 0.08 V. Single cells scatter by 0.89 V, with quartiles of −0.66, −0.09 and +0.44 V.\nThat is a dipole of −0.05 ± 0.03 D for each added cation, counted positive where the hafnia's side is positive.\nFrom the stack with no layer, the shift would be +0.13 ± 0.09 V. The check against measurements didn't settle which zero is better. The two zeros give opposite signs here.\nFormal ionic charges on the same atoms, with no electronic screening, would give +0.01 ± 0.25 V from the blank.\nIn 4 of the cells, HSE06 at fixed atoms moves the shift by +0.00 ± 0.04 V. That isn't included.\nNo measured shift was compared for B.\nNo measured shift was compared for Lu.\nB: effective coordination number 3.0, with B–O bonds of 1.37 Å. Of its oxygens, 27% also bind Si and 59% Hf. Its depths have a standard deviation of 1.9 Å.\nLu: effective coordination number 4.9, with Lu–O bonds of 2.19 Å. Of its oxygens, 33% also bind Si and 59% Hf. Its depths have a standard deviation of 1.5 Å.\nAgainst the stack with no layer, Si–O–Si bridges change by −0.8 ± 0.2 a cell, and oxygens on just one Si by +1.6 ± 0.4. Against the blank, whose HfO₂ itself opens about two bridges, they change by +1.3 ± 0.2 and −2.5 ± 0.4.\nThickness added to the stack with no layer: +2.23 ± 0.02 Å. The melt was held 2.18 Å taller, by an assumed 30.0 Å³ for each added cation with its oxygen, so this thickness mostly repeats an input.\nGap of the whole slab: 4.88 ± 0.05 eV, against 5.09 in the blank. It is r²SCAN's mean of 3.86 eV, plus the 1.03 eV that HSE06 adds in 4 of the cells.\nIn r²SCAN the highest filled state lies 93% on O, with 30% in the two unmelted outer layers. In r²SCAN the lowest empty state lies 52% on Hf, 43% on O, with 66% in the two unmelted outer layers. A state's shares are as our DFT code divides it among the atoms, and another division would give other shares.\nEnergy to take in a cation from B₂O₃ (space group 152, relaxed in r²SCAN in VASP) and Lu₂O₃ (space group 206, relaxed in r²SCAN in VASP): +0.11 ± 0.03 eV. It includes what the fast quench leaves in the glass.\nr²SCAN's root mean square force on the melted atoms was 0.20 eV/Å before it relaxed them. The largest force left in a cell has a median of 0.10 eV/Å, and is at most 1.80.", "run_times": ["melt and quench of 2 cells with the learned potential PET-MAD, 64 runs (164 atoms): 1,990 to 3,538 s each on 4 vCPUs (AMD EPYC, Intel Xeon).", "r²SCAN relaxation in our DFT code, 128 runs (164 atoms): 103 to 1,039 s each on 16 vCPUs (AMD EPYC, Intel Xeon).", "HSE06 single point in our DFT code, 4 runs (164 atoms): 439 to 869 s each on 16 vCPUs (AMD EPYC, Intel Xeon)."]}